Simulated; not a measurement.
{"formula": "Na2U2O7", "space_group": "C2/m", "property": "Bader charges", "method": {"name": "r²SCAN, with Bader's analysis of the density", "program": "our DFT code", "known_error": "In our tests on over 100 crystals, our DFT code's and VASP's mean charges of an element differed by 0.01 e in the median, and by about 0.3 e at most, in perchlorates, where our DFT code's match a calculation with all the electrons."}, "notes": ["Sites are numbered by element in the order of the structure's list, and are given only where an element's atoms differ by 0.05 e or more.", "A Bader charge is not an oxidation state: in a salt it's usually smaller, and in an alloy it also counts how the atoms share the space.", "Our own script averages the atoms' charges, and gives any maximum of the density on a bond between two like atoms of a non-metal or metalloid to those atoms.", "The values leave out spin–orbit coupling.", "The remaining notes are on the crystal's structure and ground state.", "Where empty 5f levels set the gap, that in r²SCAN can be far narrower than a hybrid functional's, and we haven't tested it against measurement.", "With spin–orbit coupling a gap in r²SCAN is usually too narrow, so it needn't be nearer the real one than the gap without."], "structure": {"cell": {"a": 12.806, "b": 7.805, "c": 6.902, "beta": 111.62}, "sites": [["Na", "2a", 0, 0, 0], ["Na", "2b", 0, 0.5, 0], ["Na", "4h", 0, 0.2455, 0.5], ["U", "4e", 0.25, 0.25, 0], ["U", "4i", 0.2593, 0, 0.5426], ["O", "4i", 0.1053, 0, 0.4488], ["O", "4i", 0.289, 0, 0.8986], ["O", "4i", 0.4148, 0, 0.6321], ["O", "8j", 0.0953, 0.2099, 0.89], ["O", "8j", 0.2431, 0.2958, 0.6811]], "relaxed_in": "r²SCAN", "starting_structure": "a calculated one from the Materials Project"}, "values": {"mean_charges_e": {"Na": 0.91, "U": 3.0, "O": -1.12}, "charges_of_unlike_sites_e": {"O1": -1.02, "O2": -1.21, "O3": -1.06, "O4": -1.07, "O5": -1.19}, "mean_basin_volumes_Å3": {"Na": 9.0, "U": 14.6, "O": 16.2}}, "ground_state": {"method": "r²SCAN", "program": "our DFT code", "energy_above_hull_meV_per_atom": 0, "magnetic_order": "none"}, "run_times": {"this_property": ["Our DFT code, r²SCAN single point with Bader charges (22 atoms, 135 k-points): 26 s on 16 vCPUs (AMD EPYC)."]}}